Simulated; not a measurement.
{"formula": "NiSi2", "space_group": "Fm-3m", "property": "dilute substitutional solute", "of": {"solute": "Ge"}, "method": {"name": "r²SCAN supercell, relaxed in a fixed cell and corrected for its strain", "program": "dft", "known_error": "In pure non-magnetic metals, plain r²SCAN missed 22 measured heats of solution by 0.13 eV on average and up to 0.5, 32 changes of volume by 0.6 Å³ and up to 3.8, with transition metals' the worst, and 18 bindings with a vacancy by 0.07 eV and up to 0.2, and all three heats at saturation were 0.3 to 0.7 eV too high; no compound was checked."}, "notes": ["One atom of Ge took the place of one of Si or Ni in a supercell of 48 atoms that repeats every 9.3 Å, and the atoms were relaxed in the fixed cell. Each of two unlike sites was calculated.", "No site between the atoms was calculated. Each relaxation kept its starting symmetry, so a lower form with less would have been missed. Zero-point motion and the entropy of vibrations are left out."], "values": {"replaces": "Si", "heat_of_solution_from_its_element_eV": 0.44, "chemical_potential_of_the_replaced_atom_for_that_heat_from_its_element_eV": -0.1, "heat_of_solution_at_saturation_eV": 0.44, "change_of_volume_Å3_per_solute_atom": 3.5, "strongest_binding_with_a_neighbouring_vacancy_that_is_not_rare_at_that_chemical_potential_eV": 0.15, "that_vacancy_is_of": "Si"}, "structure": {"cell": {"a": 5.384}, "sites": [["Ni", "4a", 0, 0, 0], ["Si", "8c", 0.25, 0.25, 0.25]], "relaxed_in": "r²SCAN", "starting_structure": "a measured one from the Crystallography Open Database"}, "ground_state": {"method": "r²SCAN", "program": "dft", "energy_above_hull_meV_per_atom": 0, "magnetic_order": "none"}, "notes_on_the_results": {"notes": ["Its heat of solution on Si is 0.44 eV, counted from Ge (space group Fd-3m). That is for the growth of the host that favours the solute most, with a chemical potential, counted from the element at 0 K, of −0.10 eV for Si, in equilibrium with solid NiSi from the Materials Project. It would be 3.10 eV on Ni, in the growth that favours each. So those differences aren't site preferences. In a growth in which the host is poorest in Si, the Ge prefers the site of Si to that of Ni by 2.87 eV. In a growth in which the host is poorest in Ni, the Ge prefers the site of Si to that of Ni by 2.56 eV. None of the compounds of Ge that were calculated would form first in that growth, so the heat at saturation is the same. The higher that is, the less dissolves.", "Relaxing moves the nearest atoms: 4 Ni by 0.05 Å outwards on average; 6 Si by 0.02 Å outwards on average. By the cell's stress and the host's bulk modulus, each atom of Ge would swell the crystal by 3.5 Å³, or 27% of a mean atom's volume. No moment was put on the solute.", "Its binding energy with a vacancy of Si at 2.69 Å is 0.15 eV, so they attract. There the Ge, which is on Si, moves 0.16 Å towards the empty site. With other neighbours it is 0.20 eV for Ni at 2.33 Å. Each is counted from the solute and the vacancy in cells of their own, with every cell corrected for its strain. A lone vacancy takes 0.14 eV on Si and 1.73 eV on Ni, in the growth for which the heat of solution is given. A kind that takes over 0.3 eV more than the cheapest is rare, and its binding doesn't count."]}, "run_times": {"this_property": ["Choice of a supercell: 4 s on 16 vCPUs (AMD EPYC).", "r²SCAN single point, 3 runs (3 atoms, 5,488 k-points): 6 to 7 s each on 4 vCPUs, summing to 19 s.", "r²SCAN single point, 12 runs: from 15 s (47 atoms, 3×3×3 k-mesh, spin-polarised) to 2.3 min (47 atoms, 7×7×7 k-mesh) on 16 vCPUs, summing to 9.7 min.", "r²SCAN relaxation in a fixed cell, 12 runs (3×3×3 k-mesh): from 10 s (47 atoms, 5 steps) to 28 s (47 atoms, 6 steps) on 16 vCPUs (AMD EPYC), summing to 3.6 min.", "Together these used 3.6 vCPU-hours.", "Its runs, timed or not, include those on the perfect crystal, but not any shared ones behind its elements' energies and its competing phases."]}}